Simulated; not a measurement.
{"formula": "Ti2MnCo", "space_group": "P4/mmm", "property": "optical response and colour of a metal", "method": {"name": "r²SCAN", "program": "dft", "known_error": "In our tests on 21 metals, its reflectance near 633 nm missed the measured one by 4 percentage points in the median, but by 19 to 28 in copper, TiN and AuAl₂, and in an earlier test by 38 in VN."}, "notes": ["The spectrum is that of independent particles, without local fields or spin–orbit coupling. The free electrons' damping isn't calculated, but taken as 0.1 eV. The transitions between bands are smeared by 0.1 eV, and their lifetimes, which would smooth peaks and dips, are left out.", "A reflectance is a flat surface's at normal incidence, and the colour is that of its mirror reflection in daylight. They and ε are means over polarisations. The film is free-standing and has that mean ε, and the sunlight is AM1.5G. The sphere is far smaller than the wavelength, and a value for a range is a mean over photon energy.", "These are the figures of the magnetic order that is given, and can change much with that order. The plasma energy and colour can be far off if the moments are false.", "The lowest plasmon is taken as the first energy at which ε₁ rises through zero with an ε₂ under 2, or under 5 if that zero is sharp. The strongest peak of energy loss can lie far higher. Over 8 eV ε₁ often grazes zero, so the plasmon can be many eV wide, and another zero could have counted. Its energy hasn't been tested against measurement.", "The remaining notes are on the crystal's structure and ground state.", "r²SCAN puts the magnetic metals Cr, Fe and Co too low in energy beside many of their compounds, so one that has been made can seem unstable, most of all where that element is among its competing phases.", "r²SCAN can give a metal moments that are too large, or that the real one lacks, and can choose the wrong order."], "structure": {"cell": {"a": 4.173, "c": 2.983}, "sites": [["Ti", "2e", 0, 0.5, 0.5], ["Mn", "1a", 0, 0, 0], ["Co", "1c", 0.5, 0.5, 0]], "relaxed_in": "r²SCAN", "starting_structure": "a calculated one from the Open Quantum Materials Database"}, "values": {"unscreened_plasma_energy_of_free_electrons_eV": 4.17, "least_unscreened_plasma_energy_over_polarisations_eV": 3.97, "polarisation_of_plasmon_and_onset": "along c", "lowest_plasmon_eV": 10.49, "interband_onset_eV": null, "reflectance_percent": {"450 nm": 59, "550 nm": 60, "633 nm": 59, "650 nm": 58}, "permittivity_at_633_nm": {"ε1": 18, "ε2": 36}, "interband_ε2": {"0.5 eV": 28, "0.75 eV": 22, "1 eV": 23, "1.25 eV": 21, "1.5 eV": 23, "2 eV": 37, "3 eV": 25, "5 eV": 11}, "colour_CIELAB": {"L*": 82, "a*": 0, "b*": 0, "C*": 0}, "sunlight_absorbed_by_an_opaque_piece_percent": 43, "daylight_through_a_10_nm_film_percent": 11, "width_of_hyperbolic_range_eV": 0.0, "absorption_of_a_small_sphere_in_water_um2_per_um3": {"400 to 700 nm": 8.0, "700 to 1350 nm": 3.4}, "mean_interband_ε2_from_800_to_2500_nm": 23}, "ground_state": {"method": "r²SCAN", "program": "dft", "energy_above_hull_meV_per_atom": 23, "magnetic_order": "ferromagnetic"}, "notes_on_the_results": {"notes": ["The free electrons' plasma energy is 4.17 eV (4.0 across c and 4.5 along c). The plasmon is given for light polarised along c, where the crystal conducts best. That polarisation's ε₁ first rises through zero at 0.87 eV, but with an ε₂ of 19 that is too damped to count as a plasmon. The lowest zero that is sharp, or has little loss, is the plasmon at 10.49 eV.", "Up to 8 eV, the mean ε₂ of the transitions between bands has a local peak of 38 at 2.1 eV. For light polarised along c, the ε₂ of the transitions between bands is already over 1 at 0.3 eV, the lowest energy that is looked at, so no onset is given. A clear window, in which it stays under 1 just above the plasmon, is looked for only where the plasmon lies under 5 eV.", "The absorption of a small sphere of it in water has no strong, clear peak between 0.5 and 5 eV, but rises to 35 μm² per μm³ by 5 eV. The sphere's plasmon needs ε₁ near −3.5 and a small ε₂.", "From 3.71 eV to 3.98 eV, ε₁ is negative for one polarisation and positive for another, and that is the widest of several such stretches. But to count as hyperbolic it has to be larger in size than ε₂ in both, and no such range is 0.05 eV wide. Within that stretch it comes nearest at 3.88 eV, where ε is −2.2 + 21i across c and 0.69 + 20i along c.", "The remaining notes are on the crystal's structure and ground state.", "The crystal lies 23 meV per atom above another structure of this formula, one from OQMD in space group P4/mmm too but with its atoms arranged differently."]}, "run_times": {"this_property": ["r²SCAN single point with independent-particle optics (4 atoms, 3,840 k-points, 960-point k-mesh for the optics, 68 bands, k·p interpolation between the k-points, spin-polarised): 1.7 min on 4 vCPUs (Intel Xeon)."]}}